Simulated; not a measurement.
{"formula": "Mn2HfTe4", "space_group": "C2/m", "property": "electronic permittivity and Born charges", "method": {"name": "HSE06 perturbation theory, with the ions held, on the structure from r²SCAN+rVV10, in its magnetic order", "program": "dft", "known_error": "In our tests of HSE06 on 15 magnetic insulators, beside four in which it gave no value or didn't finish, the electronic permittivity was typically 6% from the measured one, and no crystal's mean error was much over 10%, except in two compounds of Eu, whose values were 20 and 51% too high."}, "notes": ["The structure's stability wasn't tested in HSE06.", "The remaining notes are on the crystal's structure and ground state.", "r²SCAN+rVV10 can choose the wrong magnetic order, or give one to a crystal that really has none."], "caution": "Some of these results are doubtful; see the notes after them.", "structure": {"cell": {"a": 14.622, "b": 4.045, "c": 7.173, "beta": 117.59}, "sites": [["Mn", "4i", 0.2598, 0, 0.3059], ["Hf", "2a", 0, 0, 0], ["Te", "4i", 0.1124, 0, 0.4475], ["Te", "4i", 0.3654, 0, 0.0301]], "relaxed_in": "r²SCAN+rVV10", "starting_structure": "a calculated one from the Alexandria database"}, "values": {"electronic_permittivity": null, "refractive_index": null, "principal_refractive_indices": null, "birefringence": null, "reflectance_below_the_gap": null, "electronic_polarisability_Å3_per_formula_unit": null, "electronic_permittivity_tensor": null, "born_charges_e": null}, "ground_state": {"method": "r²SCAN+rVV10", "program": "dft", "energy_above_hull_meV_per_atom": 57, "magnetic_order": "antiferromagnetic"}, "notes_on_the_results": {"notes": ["The numbers that follow are only as calculated, and are too unsure to count as results. The response to a field didn't converge with the k-points of our usual mesh, and a run on a finer one gave no result.", "Electronic permittivity ε∞, with the ions held: 13.93 along b, and from 11.28 to 14.08 in the plane of a and c, with a mean of 13.10. Well below the gap and above the vibrations, the mean gives a refractive index of 3.619, and the birefringence is 0.394.", "Born charges in e, as means over directions: Mn +2.67 (principal values +2.24, +2.83 and +2.94), Hf +6.90 (principal values +4.44, +7.76 and +8.49), Te1 −2.52 (principal values −4.65, −1.77 and −1.13), Te2 −3.60 (principal values −5.30, −3.96 and −1.54).", "Where the gap without exact exchange is narrow or closed, as it is here, HSE06's electronic permittivity can be far off.", "Spin–orbit coupling closes the gap in r²SCAN+rVV10, so these values, which leave it out, may be far off.", "The remaining notes are on the crystal's structure and ground state.", "Calculated moments can open a gap as narrow as this crystal's in one that is really a metal, as r²SCAN's do in TaSe₂, though a real gap may also be wider."]}, "run_times": {"this_property": ["HSE06 single point (7 atoms, 48 k-points, spin-polarised): 29 s on 16 vCPUs (AMD EPYC).", "HSE06 DFPT permittivity and Born charges with their ground state (7 atoms, 48 k-points, spin-polarised): 31 min on 32 vCPUs (Intel Xeon).", "PBEsol+U single point, 4 runs (7 atoms, spin-polarised): from 9 s (36 k-points, light settings) to 15 s (48 k-points) on 4 vCPUs (Intel Xeon), summing to 46 s.", "PBEsol+U single point (7 atoms, 480 k-points, spin-polarised): 24 s on 16 vCPUs (Intel Xeon).", "PBEsol+U search for the lowest filling of the orbitals, 2 runs (7 atoms, 16 k-points, spin-polarised, light settings): 8 to 9 s each on 4 vCPUs (Intel Xeon).", "PBEsol+U single point with band energies, 3 runs (7 atoms, 480 k-points, spin-polarised): from 37 s (bands at 46 k-points) to 53 s (bands at 15 k-points) on 16 vCPUs (Intel Xeon), summing to 2.3 min.", "HSE06 DFPT permittivity and Born charges with their ground state, unfinished (7 atoms, 225 k-points, spin-polarised): 10 h on 32 vCPUs (Intel Xeon).", "Together these used 338 vCPU-hours."]}}